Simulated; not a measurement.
{"formula": "MgNi4Al3", "space_group": "P4/mmm", "property": "optical response and colour of a metal", "method": {"name": "r²SCAN", "program": "dft", "known_error": "In our tests on 21 metals, its reflectance near 633 nm missed the measured one by 4 percentage points in the median, but by 19 to 28 in copper, TiN and AuAl₂, and in an earlier test by 38 in VN."}, "notes": ["The spectrum is that of independent particles, without local fields or spin–orbit coupling. The free electrons' damping isn't calculated, but taken as 0.1 eV. The transitions between bands are smeared by 0.1 eV, and their lifetimes, which would smooth peaks and dips, are left out.", "A reflectance is a flat surface's at normal incidence, and the colour is that of its mirror reflection in daylight. They and ε are means over polarisations. The film is free-standing and has that mean ε, and the sunlight is AM1.5G. The sphere is far smaller than the wavelength, and a value for a range is a mean over photon energy. The dip is the lowest clear local minimum from 390 to 750 nm, and its place is only rough.", "The lowest plasmon is taken as the first energy at which ε₁ rises through zero with an ε₂ under 2, or under 5 if that zero is sharp. The strongest peak of energy loss can lie far higher. Over 8 eV ε₁ often grazes zero, so the plasmon can be many eV wide, and another zero could have counted. Its energy hasn't been tested against measurement."], "structure": {"cell": {"a": 2.876, "c": 11.869}, "sites": [["Mg", "1a", 0, 0, 0], ["Ni", "2h", 0.5, 0.5, 0.1471], ["Ni", "2h", 0.5, 0.5, 0.3822], ["Al", "1b", 0, 0, 0.5], ["Al", "2g", 0, 0, 0.2591]], "relaxed_in": "r²SCAN", "starting_structure": "a guess, made by putting other elements into another crystal's structure, and relaxing or resizing it with learned potentials"}, "values": {"unscreened_plasma_energy_of_free_electrons_eV": 6.0, "least_unscreened_plasma_energy_over_polarisations_eV": 4.74, "polarisation_of_plasmon_and_onset": "across c", "lowest_plasmon_eV": 17.31, "interband_onset_eV": null, "reflectance_percent": {"450 nm": 50, "550 nm": 40, "633 nm": 43, "650 nm": 45}, "permittivity_at_633_nm": {"ε1": -1.2, "ε2": 8.5}, "dip_in_reflectance": {"wavelength_nm": 580, "reflectance_percent": 39}, "interband_ε2": {"0.5 eV": 75, "0.75 eV": 25, "1 eV": 11, "1.25 eV": 9.2, "1.5 eV": 7.6, "2 eV": 8.2, "3 eV": 9.8, "5 eV": 8.0}, "plasmonic_quality_−ε1/ε2_at_633_nm": 0.15, "colour_CIELAB": {"L*": 70, "a*": 4, "b*": -8, "C*": 9}, "sunlight_absorbed_by_an_opaque_piece_percent": 37, "daylight_through_a_10_nm_film_percent": 40, "width_of_hyperbolic_range_eV": 0.0, "absorption_of_a_small_sphere_in_water_um2_per_um3": {"400 to 700 nm": 22, "700 to 1350 nm": 7.7}, "mean_interband_ε2_from_800_to_2500_nm": 20}, "ground_state": {"method": "r²SCAN", "program": "dft", "energy_above_hull_meV_per_atom": 3, "magnetic_order": "none"}, "notes_on_the_results": {"notes": ["The free electrons' plasma energy is 6.00 eV (6.5 across c and 4.7 along c). The plasmon is given for light polarised across c, where the crystal conducts best. That polarisation's ε₁ first rises through zero at 2.03 eV, but with an ε₂ of 8.8 that is too damped to count as a plasmon. The lowest zero that is sharp, or has little loss, is the plasmon at 17.31 eV.", "Up to 8 eV, the mean ε₂ of the transitions between bands has local peaks of 14 at 2.6 eV and 12 at 4.5 eV. For light polarised across c, the ε₂ of the transitions between bands is already over 1 at 0.3 eV, the lowest energy that is looked at, so no onset is given. A clear window, in which it stays under 1 just above the plasmon, is looked for only where the plasmon lies under 5 eV.", "At 633 nm, depending on the polarisation, it reflects 42% across c and 44% along c, a contrast of 2 points.", "Between 0.5 and 5 eV, a small sphere of it in water absorbs with its most prominent peak at 3.32 eV, where its cross-section for each volume is 39 μm² per μm³ and ε is −0.30 + 7.3i for the polarisation that absorbs most. By 5 eV that cross-section has risen further, to 64. The sphere's plasmon needs ε₁ near −3.5 and a small ε₂.", "From 5.38 eV to 5.72 eV, ε₁ is negative for one polarisation and positive for another, and that is the widest of several such stretches. But to count as hyperbolic it has to be larger in size than ε₂ in both, and no such range is 0.05 eV wide. Within that stretch it comes nearest at 5.56 eV, where ε is −0.59 + 6.8i across c and 0.35 + 6.8i along c."]}, "run_times": {"this_property": ["r²SCAN single point with independent-particle optics (8 atoms, 676 k-points, 338-point k-mesh for the optics, 100 bands, k·p interpolation between the k-points): 1.8 min on 4 vCPUs (AMD EPYC)."]}}